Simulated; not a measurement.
{"formula": "ZnInSnS4", "space_group": "Imma", "property": "Bader charges", "method": {"name": "r²SCAN, with Bader's analysis of the density", "program": "our DFT code", "known_error": "In our tests on over 100 crystals, our DFT code's and VASP's mean charges of an element differed by 0.01 e in the median, and by about 0.3 e at most, in perchlorates, where our DFT code's match a calculation with all the electrons."}, "notes": ["A Bader charge is not an oxidation state: in a salt it's usually smaller, and in an alloy it also counts how the atoms share the space.", "Our own script averages the atoms' charges, and gives any maximum of the density on a bond between two like atoms of a non-metal or metalloid to those atoms.", "Electrons between the atoms, as in an electride, count as an atom's unless the density has a maximum there.", "The values leave out spin–orbit coupling."], "structure": {"cell": {"a": 7.47, "b": 7.651, "c": 10.81}, "sites": [["Zn", "4e", 0, 0.25, 0.6283], ["In", "4a", 0, 0, 0], ["Sn", "4c", 0.25, 0.25, 0.25], ["S", "8h", 0, 0.0011, 0.7558], ["S", "8i", 0.2422, 0.25, 0.0013]], "relaxed_in": "r²SCAN", "starting_structure": "a calculated one from the Alexandria database"}, "values": {"mean_charges_e": {"Zn": 0.99, "In": 1.46, "Sn": 1.38, "S": -0.96}, "mean_basin_volumes_Å3": {"Zn": 14.2, "In": 15.0, "Sn": 17.2, "S": 27.0}}, "ground_state": {"method": "r²SCAN", "program": "our DFT code", "energy_above_hull_meV_per_atom": 87, "magnetic_order": "none"}, "run_times": {"this_property": ["Our DFT code, r²SCAN single point with Bader charges (14 atoms, 300 k-points): 17 s on 16 vCPUs (AMD EPYC)."]}}